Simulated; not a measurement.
{"series": "Loss of OH from M(NMe2)2(OH) as a radical, in the gas", "what_changes": "the central atom, M", "about": "These values are gathered from the members' own records, and the series may have further members that aren't given here. A pair of members is compared in the methods that have both. The methods disagree on it if two put it in opposite orders, each by more than any stated margin, and it's otherwise too close to tell if one is within that margin. Signs are counted likewise. A percentage is null where the mean size is within the margin. Agreement between methods doesn't show that they're right.", "quantities": [{"quantity": "the reaction's enthalpy at 298 K, in kJ/mol", "methods_and_checks": ["Single points, in Gaussian bases, on PBE0-D3(BJ) structures, with shared vibrational and spin–orbit terms. CCSD(T) is in a triple-zeta basis, with MP2's correction to quadruple zeta. A member may never have been made. The check that follows covers only the members that are marked as within it. On 36 measured main-group bond enthalpies (nearly all to H, halogens or alkyls, and none of them to Ga or In), ωB97M-V is off by a mean of 10 kJ/mol (3.1%), and passes the marks that were set beforehand."], "members": [{"member": "B(NMe2)2(OH)", "ωB97M-V": 594.8, "PBE0-D3(BJ)": 568.5, "r²SCAN-D4": 561.4, "ωB97M(2)": 590.6, "CCSD(T)": 586.1}, {"member": "Al(NMe2)2(OH)", "ωB97M-V": 548.4, "PBE0-D3(BJ)": 515.4, "r²SCAN-D4": 516.9, "ωB97M(2)": 539.1, "CCSD(T)": 539.8}, {"member": "Ga(NMe2)2(OH)", "ωB97M-V": 434.9, "PBE0-D3(BJ)": 419.9, "r²SCAN-D4": 414.2, "ωB97M(2)": 441.3, "CCSD(T)": 442.6}, {"member": "In(NMe2)2(OH)", "note": "The DFT code warned of In(NMe2)2 in CCSD(T) (large singles), so that method's value is less sure.", "ωB97M-V": 362.4, "PBE0-D3(BJ)": 337.0, "r²SCAN-D4": 323.6, "ωB97M(2)": 365.8, "CCSD(T)": 359.5}], "agreement": {"margin": 4.0, "all methods": {"on_each_member's_sign": {"agree": 4, "disagree": 0}, "on_each_pair's_order": {"agree": 6, "disagree": 0}}, "PBE0-D3(BJ) against ωB97M-V": {"on_each_member's_sign": {"agree": 4, "disagree": 0}, "on_each_pair's_order": {"agree": 6, "disagree": 0}, "mean_difference": -24.9, "mean_absolute_difference_as_percent_of_the_mean_size": 5.1, "mean_absolute_difference_in_changes_between_members_as_percent_of_their_mean_size": 6.8}, "r²SCAN-D4 against ωB97M-V": {"on_each_member's_sign": {"agree": 4, "disagree": 0}, "on_each_pair's_order": {"agree": 6, "disagree": 0}, "mean_difference": -31.1, "mean_absolute_difference_as_percent_of_the_mean_size": 6.4, "mean_absolute_difference_in_changes_between_members_as_percent_of_their_mean_size": 6.9}, "ωB97M(2) against ωB97M-V": {"on_each_member's_sign": {"agree": 4, "disagree": 0}, "on_each_pair's_order": {"agree": 6, "disagree": 0}, "mean_difference": -0.925, "mean_absolute_difference_as_percent_of_the_mean_size": 1.2, "mean_absolute_difference_in_changes_between_members_as_percent_of_their_mean_size": 6.7}, "CCSD(T) against ωB97M-V": {"on_each_member's_sign": {"agree": 4, "disagree": 0}, "on_each_pair's_order": {"agree": 6, "disagree": 0}, "mean_difference": -3.12, "mean_absolute_difference_as_percent_of_the_mean_size": 1.4, "mean_absolute_difference_in_changes_between_members_as_percent_of_their_mean_size": 6.8}}}, {"quantity": "the length of the bond that breaks, in Å", "methods_and_checks": ["Relaxed in PBE0-D3(BJ), in the DFT code. On 33 measured gas-phase bond lengths, PBE0-D3(BJ) is off by a mean of 0.009 Å (0.5%), and passes the marks that were set beforehand."], "members": [{"member": "B(NMe2)2(OH)", "PBE0-D3(BJ)": 1.388}, {"member": "Al(NMe2)2(OH)", "PBE0-D3(BJ)": 1.701}, {"member": "Ga(NMe2)2(OH)", "PBE0-D3(BJ)": 1.786}, {"member": "In(NMe2)2(OH)", "PBE0-D3(BJ)": 1.994}]}]}